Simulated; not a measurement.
{"formula": "LaSc3Ag2", "space_group": "P4/mmm", "property": "electric field gradients and quadrupole couplings", "method": {"name": "r²SCAN", "program": "dft", "known_error": "In our tests on 74 crystals, none a known magnet or with a U, 83 quadrupole couplings lay typically 10% from the measured ones, but small ones can be far off, and in four salts with nearly degenerate d orbitals Fe's Mössbauer splittings were mostly 1.6 to 3 times too large."}, "notes": ["The gradients are for atoms at rest. Vzz is the tensor's principal value of largest size. A coupling is the size of eQVzz/h, for the isotope's tabulated quadrupole moment Q (Stone, IAEA, INDC(NDS)-0833, 2021). A site's number counts its element's sites in the structure's order.", "The gradients are those of the magnetic state, whose order, uneven filling of the orbitals or slight distortion can give a site a gradient or an asymmetry that the structure's symmetry forbids. Where it makes a site's atoms differ, the largest is given. An NQR line leaves out the hyperfine field of that order, which would split it."], "caution": "Some of these results are doubtful; see the notes after them.", "structure": {"cell": {"a": 3.447, "c": 11.843}, "sites": [["La", "1a", 0, 0, 0], ["Sc", "1d", 0.5, 0.5, 0.5], ["Sc", "2h", 0.5, 0.5, 0.2149], ["Ag", "2g", 0, 0, 0.3556]], "relaxed_in": "r²SCAN", "starting_structure": "a calculated one from the Alexandria database"}, "values": {"sites": {"La": {"Vzz_1e21_V_per_m2": -10.9, "asymmetry": 0.0, "isotope": "139La", "quadrupole_coupling_size_MHz": 54.3, "highest_NQR_line_MHz": 11.6}, "Sc1": {"Vzz_1e21_V_per_m2": -0.2, "asymmetry": 0.0, "Vzz_axis": "along c", "isotope": "45Sc", "quadrupole_coupling_size_MHz": 1.08, "highest_NQR_line_MHz": 0.232}, "Sc2": {"Vzz_1e21_V_per_m2": 1.01, "asymmetry": 0.0, "Vzz_axis": "along c", "isotope": "45Sc", "quadrupole_coupling_size_MHz": 5.36, "highest_NQR_line_MHz": 1.15}, "Ag": {"Vzz_1e21_V_per_m2": -1.23, "asymmetry": 0.0}}}, "ground_state": {"method": "r²SCAN", "program": "dft", "energy_above_hull_meV_per_atom": 47, "magnetic_order": "antiferromagnetic"}, "notes_on_the_results": {"notes": ["At Sc1, a coarser mesh of k-points changes the gradient by 7%.", "At La and Ag, a coarser mesh of k-points may change the gradient by up to a quarter, or by 0.04 × 10²¹ V/m² where it is small.", "The remaining notes are on the crystal's structure and ground state.", "Only some starts reach its moments, and DFT often gives such a metal moments that the real one lacks, so this one's may not be real."]}, "run_times": {"this_property": ["r²SCAN single point with electric field gradients, 2 runs (6 atoms, spin-polarised): 66 s (1,296 k-points) and 2.7 min (2,890 k-points) on 16 vCPUs (AMD EPYC)."]}}